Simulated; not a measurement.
{"formula": "YVO4", "space_group": "I4_1/amd", "property": "relaxed structure and ground state", "method": {"name": "vdW-DF-cx", "program": "VASP 6.6.1", "in_general": "The crystal is relaxed with density functional theory in VASP, a plane-wave PAW code, using vdW-DF-cx, a nonlocal van der Waals functional, with spin. DFT starts from a learned potential's guess (PET-MAD or PET-OMat) where that lies near the starting structure, and from the starting structure too where the guess goes far. A few collinear magnetic orders are tried wherever a moment survives, and the relaxation keeps the starting symmetry unless such an order lowers it. All this is at 0 K, for perfectly ordered crystals, without zero-point energy, spin–orbit coupling or a Hubbard U. VASP gives the energies, forces and stresses, and our own optimiser moves the atoms and the cell, with the stress corrected for the finite cutoff."}, "values": {"volume_Å3_per_atom": 13.23, "density_g_per_cm3": 4.26, "formation_energy_eV_per_atom": -3.147, "band_gap_eV": 2.92, "least_direct_gap_eV": 2.92, "magnetic_order": "none"}, "structure": {"origin_choice": 2, "cell": {"a": 7.12, "c": 6.265}, "sites": [["Y", "4a", 0, 0.75, 0.125], ["V", "4b", 0, 0.25, 0.375], ["O", "16h", 0, 0.065, 0.2005]], "relaxed_in": "vdW-DF-cx", "starting_structure": "a measured one from the Crystallography Open Database", "before_relaxation": {"space_group": "I4_1/amd", "origin_choice": 2, "cell": {"a": 7.118, "c": 6.289}, "sites": [["Y", "4a", 0, 0.75, 0.125], ["V", "4b", 0, 0.25, 0.375], ["O", "16h", 0, 0.0658, 0.2008]]}}, "measured": ["Measured at an unlisted temperature: a = 7.118 Å and c = 6.289 Å (Chakoumakos et al., Journal of Solid State Chemistry, 1994; COD 9009764). The relaxed volume is 0.3% smaller. In the measured cell, the relaxed fractional coordinates put every atom within 0.01 Å of its measured place."], "notes_on_the_results": {"notes": ["Relaxed YVO₄: space group I4_1/amd, 12 atoms in the primitive cell, 13.23 Å³ per atom, 4.26 g/cm³", "Neighbours: Y has 8 O (4 at 2.29 and 4 at 2.43 Å) [distorted YO₈ triangular dodecahedron]. V has 4 O at 1.71 Å [VO₄ tetrahedron, angles 101 to 114°]. O has 1 V at 1.71 Å and 2 Y at 2.29 and 2.43 Å. The shortest Y–V distance is 3.13 Å, Y–Y 3.89 Å and V–V 3.89 Å.", "Formation energy: −3.147 eV per atom, from hcp Y (space group P6_3/mmc), bcc V (space group Im-3m) and O₂ molecules.", "Magnetism: no moments survive from a start with parallel spins.", "Band gap (vdW-DF-cx): 2.92 eV, direct, at Γ."]}, "run_times": {"this_calculation": ["VASP, vdW-DF-cx single point, 2 runs (12 atoms): 2.1 min (5×5×5 k-mesh) and 2.9 min (3×3×3 k-mesh, spin-polarised, light settings) on 16 vCPUs.", "The learned potential PET-OMat, finite-difference Hessian to precondition DFT's relaxation (12 atoms): 20 s on 4 vCPUs (Intel Xeon).", "VASP, vdW-DF-cx relaxation (12 atoms, 3×3×3 k-mesh, 3 steps): 1.9 min on 16 vCPUs (AMD EPYC).", "VASP, vdW-DF-cx single point with band energies (12 atoms, 4×4×4 k-mesh, bands at 79 k-points): 2.9 min on 16 vCPUs (AMD EPYC).", "Together these used 2.6 vCPU-hours."]}}